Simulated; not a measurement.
{"formula": "ScRhZnGa", "space_group": "F-43m", "property": "relaxed structure and formation energy", "method": {"name": "r²SCAN", "program": "dft", "known_error": "On alloys and other crystals with few anions or none in our tests, it missed measured formation enthalpies by 0.05 eV per atom and volumes by 1.5% on average. Its competing phases and elements may have used any of our builds. Put on one zero, their energies agreed within 0.13 meV per atom in nine of ten, but about one magnetic run in fifty ended in another state."}, "notes": ["A learned potential took the relaxation's first steps, and DFT finished it. No distortion of lower symmetry was looked for, except any that an order of spins or orbitals brings, so the crystal may be unstable against one.", "The hull is built from a list of measured and predicted phases of these elements, in the same method. Most of those were relaxed by a learned potential and then loosely by DFT, which in a few left the potential's cell as it was.", "In our tests the cohesive energies of 22 transition metals missed by 0.4 eV per atom on average, and a compound carries its elements' errors in proportion.", "The states at the Fermi level are averaged over about 0.1 eV.", "The formation energy is relative to hcp Sc (ferromagnetic in r²SCAN, unlike the real metal; the moments lower that metal by about 40 meV per Sc atom), fcc Rh, hcp Zn and α-Ga.", "Our list of phases has no other structure of this formula, so none was compared."], "values": {"formation_energy_eV_per_atom": -0.675, "energy_above_hull_meV_per_atom": 104, "cohesive_energy_eV_per_atom": 4.12, "band_gap_eV": 0.0, "states_at_fermi_level_per_eV_per_atom": 0.33, "unenhanced_sommerfeld_coefficient_mJ_per_K2_per_mol_of_atoms": 0.78, "density_g_per_cm3": 7.76, "volume_Å3_per_atom": 15.14, "magnetic_order": "none", "dimensions_of_bonding": 3, "is_polar": false, "nearest_neighbours_Å": {"Rh–Zn": 2.7, "Sc–Ga": 2.7, "Sc–Zn": 2.7}, "neighbours": {"Sc": "4 Zn at 2.70 Å, 4 Ga at 2.70 Å and 6 Rh at 3.12 Å", "Rh": "4 Zn at 2.70 Å, 4 Ga at 2.70 Å and 6 Sc at 3.12 Å", "Zn": "4 Sc at 2.70 Å, 4 Rh at 2.70 Å and 6 Ga at 3.12 Å", "Ga": "4 Sc at 2.70 Å, 4 Rh at 2.70 Å and 6 Zn at 3.12 Å"}, "lowest_mixture_of_other_formulas": [{"formula": "ScRh2Ga", "space_group": "Fm-3m", "share_of_atoms": 0.333, "formation_energy_eV_per_atom": -1.038, "structure_is_from": "the Materials Project"}, {"formula": "ScRhZn4", "space_group": "F-43m", "share_of_atoms": 0.333, "formation_energy_eV_per_atom": -0.537, "structure_is_from": "Alexandria"}, {"formula": "Sc3RhGa5", "space_group": "P-62m", "share_of_atoms": 0.25, "formation_energy_eV_per_atom": -0.812, "structure_is_by_analogy": true}, {"formula": "ScZnGa", "space_group": "P6_3mc", "share_of_atoms": 0.083, "formation_energy_eV_per_atom": -0.617, "structure_is_from": "our own calculations"}], "energy_above_that_mixture_meV_per_atom": 104}, "structure": {"cell": {"a": 6.233}, "sites": [["Sc", "4a", 0, 0, 0], ["Rh", "4b", 0.5, 0.5, 0.5], ["Zn", "4c", 0.25, 0.25, 0.25], ["Ga", "4d", 0.75, 0.75, 0.75]], "relaxed_in": "r²SCAN", "before_relaxation": {"source": "a calculated one from the Alexandria database", "space_group": "F-43m", "cell": {"a": 6.289}, "sites": [["Sc", "4a", 0, 0, 0], ["Rh", "4b", 0.5, 0.5, 0.5], ["Zn", "4c", 0.25, 0.25, 0.25], ["Ga", "4d", 0.75, 0.75, 0.75]]}}, "notes_on_the_results": {"notes": ["No lower state came from starting with parallel spins."]}, "run_times": {"relaxation_and_ground_state": ["The learned potential PET-MAD, first guess at the structure, which DFT may not use (4 atoms): 10 s on 4 vCPUs (AMD EPYC).", "r²SCAN single point, 4 runs (4 atoms): from 4 s to 5 s (both of those: 8×8×8 k-mesh, spin-polarised, light settings) on 4 vCPUs (AMD EPYC), summing to 19 s.", "r²SCAN relaxation, 2 runs (4 atoms, 4 steps): 9 s (9×9×9 k-mesh) and 10 s (15×15×15 k-mesh) on 4 vCPUs (AMD EPYC).", "r²SCAN single point with band energies (4 atoms, 9×9×9 k-mesh, bands at 132 k-points): 5 s on 4 vCPUs (AMD EPYC).", "Together these used 3.5 vCPU-minutes."]}}